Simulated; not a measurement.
{"material": "Hf0.5Zr0.5O2 with Sc on 6.25% of the cation sites and compensating vacancies on 1.56% of the O sites, as a (001) film at +3% biaxial strain", "wanted": "its permittivity, stiffness and piezoelectric constants", "series": ["Hf0.5Zr0.5O2 with 2 X on cation sites and 1 anion vacancy, in a cell of 32 formula units, as a (001) film at +3% strain: the element X changes", "Hf0.5Zr0.5O2 with 2 Sc on cation sites and 1 anion vacancy, in a cell of 32 formula units, as a (001) film: the strain changes", "Fluorite oxides with 2 Sc on cation sites and 1 anion vacancy, in a cell of 32 formula units, as a (001) film at +3% strain: the host changes"], "method": "Plane-wave PAW DFT in our DFT code, at 0 K, in a neutral periodic cell of 32 formula units, Hf15Zr15Sc2O63, with a smooth cutoff centred at 570 eV (510 in HSE06). Structures were searched with the learned potential PET-MAD, and relaxed on the forces of r²SCAN+rVV10. The cations are in one fixed quasi-random arrangement. Vacancies and guest anions are on the lowest sites that a search of each stress-free phase found. The search for the tetragonal phase leans against forms in which Hf and Zr lose their eighth bond, so such a form can lie lower. The film is a bulk cell with no surfaces, whose plane is held at this strain from the same composition's stress-free polar phase (positive is tensile). It can stretch and shear out of that plane. The other phases are clamped to that plane, each in the lowest of the orientations that fit it best. One that wasn't found may last in an orientation that fits less well. Values in r²SCAN, PBEsol and LDA are each relaxed again in that functional, on its own lattice. Gaps are between the last filled and the first empty level on four k-points that include Γ, after a search for lower electronic states, and HSE06's are on the r²SCAN+rVV10 structures. Optical permittivities and Born charges are by perturbation theory, on k-points that our DFT code refines. The ions' harmonic response, the stiffness and the Berry phases are by finite differences on the k-point (¼, ¼, ¼).", "definitions": "Permittivities are relative and at fixed strain, stiffnesses are at fixed field, and piezoelectric constants are the proper ones. All are those of one domain, with no part from moving walls, hopping defects or a change of phase. Axes 1, 2 and 3 are x, y and z, which lie along or near each cell's a, b and c. In the polar phase a is the long axis, and c points along the polarisation as counted from the fluorite structure. The tetragonal phase has a cell like the fluorite's, and its fourfold axis is that of its largest shift, which is usually a. d33f is along the normal of the film, with the plane across it clamped. A mean is a third of the trace. Stiffnesses are the slopes of the stress in the strained state, and C13 is that of σ3. The effective polar frequency is that at which one vibration with all the Born charges' strength would give the ions' part of the permittivity. The shifts are means along axis 3, for a field or a strain along it, and linearity is tested only there. Coordinations are Hoppe's effective ones.", "known_errors": ["Mean errors of r²SCAN+rVV10 against measurements at room temperature, with marks that were set beforehand: monoclinic and polar fluorites' static permittivity, 17% on 4 values (mark 25%); bulk yttria-stabilised zirconia's static permittivity, 21% on 4 values (mark 20%) and 44% on 1 change with doping, which misses; doped tetragonal and cubic films' static permittivity, 41% on 6 values (mark 25%), which misses; yttria-stabilised zirconia's optical permittivity, 9% on 1 value (mark 10%).", "For HfO2 and its alloys alone, the sizes were off by these amounts: static permittivity −31 to +145% (8 values).", "For ZrO2 and its alloys alone, the sizes were off by these amounts: static permittivity −11 to +27% (6 values); optical permittivity +9% (1 value).", "Laboratories differ by up to about half on these permittivities. Stiffnesses, piezoelectric constants, strained films and uncompensated vacancies weren't checked against measurements.", "Against denser k-meshes, in one or two doped cells, the semilocal permittivities, stiffnesses and e33 moved by 0.2% at most, and the shears' e by under 2%, but the one k-point splits tetragonal HfO2's two equal principal values by up to 6%.", "In 16 polar cells VASP, along our DFT code's patterns of shifts, differed on average by 2.9% in the ions' part of ε33, 3.7% in e33 and 0.6% in C33.", "In 3 doped hafnias, the standard deviation between two or three quasi-random arrangements was 0 to 2% in the monoclinic phase's mean static permittivity, 1 to 5% in the polar one's, 18 to 39% in the tetragonal one's and 7 to 43% in e33.", "In 5 doped zirconias, the standard deviation between two or three quasi-random arrangements was 0 to 1% in the monoclinic phase's mean static permittivity, 1 to 10% in the polar one's, 2 to 7% in the tetragonal one's and 3 to 32% in e33."], "doubts": ["Some of these results are doubtful; see the notes after them."], "phases": {"polar orthorhombic (Pca2₁)": {"mean_static_permittivity": {"r²SCAN+rVV10": 26.4, "r²SCAN": 27.8, "PBEsol": 28.1, "LDA": 25.9}, "static_permittivity_normal_to_the_film": {"r²SCAN+rVV10": 27.3, "r²SCAN": 29.1, "PBEsol": 28.5, "LDA": 26.0}, "static_permittivity_11_22_33": {"r²SCAN+rVV10": [21.4, 30.5, 27.3], "r²SCAN": [21.5, 32.8, 29.1], "PBEsol": [22.9, 33.0, 28.5], "LDA": [22.0, 29.6, 26.0]}, "mean_optical_permittivity": {"r²SCAN+rVV10": 4.83, "r²SCAN": 4.79, "PBEsol": 5.26, "LDA": 5.28}, "e33_C_per_m2": {"r²SCAN+rVV10": -2.29, "r²SCAN": -2.42, "PBEsol": -2.27, "LDA": -2.28}, "e31_C_per_m2": {"r²SCAN+rVV10": -3.56, "r²SCAN": -4.37, "PBEsol": -3.55, "LDA": -2.72}, "e32_C_per_m2": {"r²SCAN+rVV10": -2.12, "r²SCAN": -2.37, "PBEsol": -2.13, "LDA": -1.86}, "e15_C_per_m2": {"r²SCAN+rVV10": -0.69, "r²SCAN": -0.83, "PBEsol": -0.72, "LDA": -0.56}, "e24_C_per_m2": {"r²SCAN+rVV10": 0.34, "r²SCAN": 0.22, "PBEsol": 0.36, "LDA": 0.46}, "d33f_pm_per_V": {"r²SCAN+rVV10": -6.82, "r²SCAN": -7.35, "PBEsol": -7.06, "LDA": -6.82}, "C11_C22_C33_GPa": {"r²SCAN+rVV10": [171, 340, 335], "r²SCAN": [98, 326, 328], "PBEsol": [167, 324, 321], "LDA": [247, 351, 333]}, "C23_C13_C12_GPa": {"r²SCAN+rVV10": [98, 48, 33], "r²SCAN": [90, 20, 3], "PBEsol": [95, 49, 33], "LDA": [106, 77, 68]}, "C44_C55_C66_GPa": {"r²SCAN+rVV10": [77, 52, 85], "r²SCAN": [74, 34, 76], "PBEsol": [72, 48, 81], "LDA": [79, 66, 95]}, "gap_eV": {"r²SCAN+rVV10": 3.86, "r²SCAN": 3.97, "PBEsol": 3.5, "LDA": 3.43, "HSE06": 5.01}, "lattice_constants_A": {"r²SCAN+rVV10": [5.398, 5.191, 4.992], "r²SCAN": [5.415, 5.202, 5.013], "PBEsol": [5.39, 5.185, 4.982], "LDA": [5.343, 5.146, 4.931]}, "what_explains_them_in_r²SCAN+rVV10": {"angles_deg": [89.8, 89.9, 90.0], "volume_per_cation_site_A3": 34.97, "density_g_per_cm3": 7.632, "by_element": {"Sc": {"coordination": 5.8, "bond_A": 2.145, "bader_charge_e": 2.12, "mean_born_charge_e": 3.92, "shift_against_O_pm_per_MV_per_cm": 1.2, "shift_against_O_pm_per_percent_of_strain": -2.25}, "Hf": {"coordination": 6.5, "bond_A": 2.143, "bader_charge_e": 2.73, "mean_born_charge_e": 5.21, "shift_against_O_pm_per_MV_per_cm": 0.93, "shift_against_O_pm_per_percent_of_strain": -1.47}, "Zr": {"coordination": 6.4, "bond_A": 2.153, "bader_charge_e": 2.69, "mean_born_charge_e": 5.29, "shift_against_O_pm_per_MV_per_cm": 1.01, "shift_against_O_pm_per_percent_of_strain": -1.52}, "O": {"coordination": 3.3, "bond_A": 2.149, "bader_charge_e": -1.36, "mean_born_charge_e": -2.62}}, "mean_stress_in_the_plane_GPa": 11.3, "anions'_mean_polar_shift_A": 0.235, "vacancies'_and_guest_anions'_sites": [{"what": "anion vacancy", "bonded_sites": ["Hf", "Sc", "Zr"], "nearest_dopant_A": 2.1}], "effective_polar_frequency_per_cm": 275, "ions'_part_of_the_permittivity_33": {"linear": 22.5, "between fields of ±1 MV/cm": 22.6}, "with_the_ions_clamped": {"e33_C_per_m2": 0.53, "C33_GPa": 404}, "ions'_part_of_e33_C_per_m2": {"linear": -2.82, "between strains of ±0.5%": -2.82}}}, "tetragonal (P4₂/nmc)": {"not_found": "It relaxed to a structure nearer to the polar phase. It ended 0.10 Å rms from the pure polar phase, with 0 atoms over 0.7 Å from its sites, and 14% of the way to the Pbcn phase."}, "monoclinic (P2₁/c)": {"orientation": "It has its long axis (when stress-free) in the film's plane and its twofold axis in the film's plane.", "mean_static_permittivity": {"r²SCAN+rVV10": 18.6, "r²SCAN": 19.2, "PBEsol": 19.6, "LDA": 18.5}, "static_permittivity_normal_to_the_film": {"r²SCAN+rVV10": 20.3, "r²SCAN": 20.7, "PBEsol": 21.4, "LDA": 20.3}, "static_permittivity's_principal_values": {"r²SCAN+rVV10": [16.1, 19.5, 20.4], "r²SCAN": [16.6, 20.0, 20.8], "PBEsol": [17.0, 20.4, 21.4], "LDA": [16.0, 19.2, 20.3]}, "mean_optical_permittivity": {"r²SCAN+rVV10": 4.67, "r²SCAN": 4.65, "PBEsol": 5.07, "LDA": 5.07}, "gap_eV": {"r²SCAN+rVV10": 3.93, "r²SCAN": 4.01, "PBEsol": 3.53, "LDA": 3.46, "HSE06": 5.07}, "lattice_constants_A": {"r²SCAN+rVV10": [5.398, 5.191, 5.095], "r²SCAN": [5.415, 5.202, 5.109], "PBEsol": [5.39, 5.185, 5.091], "LDA": [5.343, 5.146, 5.05]}, "what_explains_them_in_r²SCAN+rVV10": {"angles_deg": [90.2, 99.5, 90.0], "volume_per_cation_site_A3": 35.2, "density_g_per_cm3": 7.583, "by_element": {"Sc": {"coordination": 6.1, "bond_A": 2.135, "bader_charge_e": 2.12, "mean_born_charge_e": 3.89, "shift_against_O_pm_per_MV_per_cm": 0.59}, "Hf": {"coordination": 6.6, "bond_A": 2.129, "bader_charge_e": 2.72, "mean_born_charge_e": 5.13, "shift_against_O_pm_per_MV_per_cm": 0.59}, "Zr": {"coordination": 6.6, "bond_A": 2.142, "bader_charge_e": 2.68, "mean_born_charge_e": 5.22, "shift_against_O_pm_per_MV_per_cm": 0.63}, "O": {"coordination": 3.4, "bond_A": 2.138, "bader_charge_e": -1.35, "mean_born_charge_e": -2.59}}, "mean_stress_in_the_plane_GPa": 4.0, "vacancies'_and_guest_anions'_sites": [{"what": "anion vacancy", "bonded_sites": ["Hf", "Sc", "Zr"], "nearest_dopant_A": 2.0}], "effective_polar_frequency_per_cm": 339, "ions'_part_of_the_permittivity_33": {"linear": 15.5, "between fields of ±1 MV/cm": 15.5}}}}, "changes": {"from": "Hf0.5Zr0.5O2 with Sc on 6.25% of the cation sites and compensating vacancies on 1.56% of the O sites, as a (001) film at 0% biaxial strain", "the polar phase's static permittivity normal to the film": {"r²SCAN+rVV10": 3.0, "r²SCAN": 4.1, "PBEsol": 3.3, "LDA": 2.3, "methods_agree_on_the_sign": "yes"}, "the polar phase's e33, in C/m²": {"r²SCAN+rVV10": -0.98, "r²SCAN": -1.24, "PBEsol": -1.01, "LDA": -0.85, "methods_agree_on_the_sign": "yes"}, "the polar phase's d33 with its plane clamped, in pm/V": {"r²SCAN+rVV10": -3.46, "r²SCAN": -4.36, "PBEsol": -3.72, "LDA": -3.16, "methods_agree_on_the_sign": "yes"}}, "r²SCAN+rVV10_structure_of_the_polar_phase": {"cell_A": [[10.796, 0.0, 0.0], [0.0, 10.382, 0.0], [0.024, 0.037, 9.984]], "fractional_positions": {"Sc": "0.9836 0.9970 0.9961; 0.7805 0.4699 0.7358", "Hf": "0.9847 0.9909 0.5023; 0.0173 0.7586 0.2491; 0.9839 0.4955 0.4958; 0.0169 0.2545 0.7521; 0.7343 0.7558 0.5025; 0.7341 0.2556 0.4979; 0.4975 0.7637 0.7426; 0.5134 0.7569 0.2505; 0.4872 0.4926 0.0024; 0.4871 0.4931 0.5038; 0.5180 0.2588 0.7516; 0.2654 0.9913 0.2472; 0.2331 0.7565 0.0000; 0.2316 0.7568 0.4995; 0.2335 0.2571 0.0019", "Zr": "0.0132 0.7554 0.7537; 0.9836 0.4935 0.9975; 0.0158 0.2550 0.2461; 0.7679 0.9927 0.7485; 0.7690 0.9972 0.2545; 0.7430 0.7686 0.0201; 0.7634 0.4945 0.2510; 0.7366 0.2571 0.0010; 0.4856 0.9937 0.9973; 0.4839 0.9964 0.4983; 0.5136 0.2581 0.2504; 0.2586 0.9946 0.7506; 0.2659 0.4901 0.7507; 0.2651 0.4935 0.2507; 0.2328 0.2551 0.4984", "O": "0.8535 0.8547 0.8756; 0.8893 0.8577 0.6266; 0.8594 0.8600 0.3793; 0.8887 0.8586 0.1295; 0.9194 0.5949 0.8260; 0.8212 0.5928 0.5706; 0.9331 0.5946 0.3217; 0.8164 0.5947 0.0730; 0.8678 0.3475 0.8733; 0.8949 0.3555 0.6215; 0.8560 0.3617 0.3755; 0.8903 0.3640 0.1254; 0.9320 0.0897 0.8173; 0.8164 0.0904 0.5706; 0.9334 0.0938 0.3278; 0.8192 0.0966 0.0789; 0.6067 0.8566 0.8813; 0.6361 0.8869 0.6309; 0.6059 0.8847 0.3804; 0.6402 0.8957 0.1318; 0.5765 0.6496 0.5922; 0.6814 0.6584 0.3275; 0.5748 0.6534 0.0770; 0.6119 0.3911 0.8771; 0.6424 0.3813 0.6259; 0.6080 0.3905 0.3777; 0.6399 0.3886 0.1274; 0.6781 0.1495 0.8283; 0.5675 0.1556 0.5749; 0.6797 0.1566 0.3261; 0.5667 0.1563 0.0742; 0.3547 0.8592 0.8719; 0.3832 0.8611 0.6205; 0.3562 0.8581 0.3721; 0.3936 0.8598 0.1226; 0.4422 0.5964 0.8294; 0.3241 0.5991 0.5794; 0.4341 0.5958 0.3302; 0.3219 0.5955 0.0763; 0.3623 0.3594 0.8774; 0.3948 0.3625 0.6282; 0.3594 0.3626 0.3785; 0.3902 0.3604 0.1267; 0.4339 0.0894 0.8200; 0.3163 0.0936 0.5735; 0.4309 0.0928 0.3228; 0.3194 0.0919 0.0717; 0.1084 0.8860 0.8781; 0.1373 0.8886 0.6259; 0.1078 0.8893 0.3776; 0.1458 0.8827 0.1309; 0.1809 0.6520 0.8270; 0.0705 0.6535 0.5758; 0.1807 0.6551 0.3270; 0.0683 0.6557 0.0745; 0.1118 0.3898 0.8761; 0.1429 0.3884 0.6262; 0.1071 0.3879 0.3756; 0.1428 0.3904 0.1261; 0.1826 0.1589 0.8249; 0.0683 0.1529 0.5760; 0.1829 0.1547 0.3220; 0.0709 0.1590 0.0722"}}, "notes_on_the_results": {"doubts": ["The polar phase's softest strain has a modulus of 47 GPa in r²SCAN+rVV10, 29 GPa in r²SCAN, 43 GPa in PBEsol and 60 GPa in LDA, so the constants d that involve it are uncertain."]}, "run_times": ["one phase's search with PET-MAD, and its r²SCAN+rVV10 relaxations in our DFT code, 3 runs (95 atoms): 752 to 953 s each on 4 vCPUs (AMD EPYC).", "one phase's search with PET-MAD, and its r²SCAN+rVV10 relaxations in our DFT code, 3 runs (95 atoms): 1,273 to 1,340 s each on 8 vCPUs (AMD EPYC).", "one phase's r²SCAN+rVV10 relaxations in our DFT code as a clamped film, with starts and steps from PET-MAD, 3 runs (95 atoms): 167 to 262 s each on 8 vCPUs (AMD EPYC).", "r²SCAN+rVV10 relaxations and responses to fields and strains, for 2 phases, in our DFT code (95 atoms): 2,927 s on 16 vCPUs (AMD EPYC).", "the phases relaxed again in r²SCAN, in our DFT code, with steps from PET-MAD (95 atoms): 185 s on 8 vCPUs (AMD EPYC).", "r²SCAN relaxations and responses to fields and strains, for 2 phases, in our DFT code (95 atoms): 1,792 s on 16 vCPUs (AMD EPYC).", "the phases relaxed again in PBEsol, in our DFT code, with steps from PET-MAD (95 atoms): 150 s on 8 vCPUs (AMD EPYC).", "PBEsol relaxations and responses to fields and strains, for 2 phases, in our DFT code (95 atoms): 1,047 s on 16 vCPUs (AMD EPYC).", "the phases relaxed again in LDA, in our DFT code, with steps from PET-MAD (95 atoms): 183 s on 8 vCPUs (AMD EPYC).", "LDA relaxations and responses to fields and strains, for 2 phases, in our DFT code (95 atoms): 848 s on 16 vCPUs (AMD EPYC).", "HSE06 single points in our DFT code, with a search for lower electronic states (95 atoms): 25 s on one H200."]}